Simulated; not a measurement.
{"formula": "SrMnBr4", "space_group": "Cccm", "property": "refractive index and optical absorption", "method": {"name": "r²SCAN+U+rVV10 by independent particles, moved to HSE06's gap, without excitons, local fields, phonons or spin–orbit coupling", "program": "dft", "known_error": "We have no test on magnets, and in our tests on 54 other crystals with direct gaps over 1.2 eV, it missed the refractive index measured below the gap by 3% on average."}, "notes": ["In a magnet one shift for all transitions is crude, and those within an ion's own shell, which colour many such crystals, are missing.", "The onsets share the error of HSE06's gap. We have no test on such salts of divalent manganese, and in our tests on ten ionic halides without moments, to which it gave 4 to 6 eV, HSE06 was 1.1 to 2.6 eV narrower than the measured band gap.", "The remaining notes are on the crystal's structure and ground state.", "In our tests on five chlorides and bromides, the gap in r²SCAN with a U was up to 1.5 eV too narrow.", "r²SCAN+U+rVV10 can choose the wrong magnetic order, or give one to a crystal that really has none."], "caution": "The crystal's structure or ground state is in some doubt; see the notes after the results.", "values": {"refractive_index_at_long_wavelengths": 1.76, "electronic_permittivity": 3.11, "refractive_index_at_589_nm": 1.8, "refractive_index_at_589_nm_by_polarisation": {"along a": 1.79, "along b": 1.8, "along c": 1.81}, "birefringence_at_long_wavelengths": 0.011, "birefringence_at_589_nm": 0.013, "abbe_number": 32, "onset_of_direct_absorption_at_1_per_μm_eV": 5.1, "onset_above_band_gap_eV": 0.49, "onset_of_direct_absorption_at_10_per_μm_eV": 5.66, "direct_absorption_at_589_nm_per_μm": 0, "efficiency_of_an_ideal_solar_cell_0.5_μm_thick_by_direct_absorption_percent": 0.0}, "structure": {"cell": {"a": 8.916, "b": 11.74, "c": 7.951}, "sites": [["Sr", "4e", 0.25, 0.25, 0], ["Mn", "4a", 0, 0, 0.25], ["Br", "8h", 0, 0.23, 0.25], ["Br", "8l", 0.2109, -0.0064, 0]], "relaxed_in": "r²SCAN+U+rVV10 (U = 1.7 eV on Mn)", "starting_structure": "a calculated one from the Alexandria database"}, "ground_state": {"method": "r²SCAN+U+rVV10", "program": "dft", "energy_above_hull_meV_per_atom": 71, "magnetic_order": "antiferromagnetic", "kind_of_order_is_decided_in_this_method": false}, "notes_on_the_results": {"notes": ["Every transition is moved up by 0.65 eV, which makes the least direct gap 4.61 eV, as in HSE06. That is also its band gap.", "The transition across r²SCAN+U+rVV10's least direct gap is forbidden or nearly so: its Kane energy 2|p|²/m is under 0.01 eV. The first transition at that point whose mean Kane energy is 1 eV or more lies 0.67 eV higher.", "Direct absorption that is under 1 per μm, but can still matter in a thick piece, begins at the least direct gap of 4.61 eV.", "Some polarisation reaches 1 per μm at 5.05 eV, and at 5.44 eV all of them do, a spread of 0.39 eV. By axis, it is first reached at 5.44 eV along a, 5.23 eV along b and 5.05 eV along c.", "Up to 12 eV, the mean ε₂, smoothed by 0.1 eV, has peaks of 4.4 at 7.9 eV and 4.5 at 9.5 eV.", "The remaining notes are on the crystal's structure and ground state.", "The magnetic order is undecided, since the lowest states are too close to rank with confidence.", "The gap depends on the order: in r²SCAN+U+rVV10 and on the same k-points, another state, with a net moment of 5.0 μB per formula unit, has a gap that is 0.08 eV narrower."]}, "run_times": {"this_property": ["HSE06 single point with band energies (24 atoms, 8 k-points, bands at 5 k-points, spin-polarised): 43 s on 32 vCPUs (Intel Xeon).", "r²SCAN+U+rVV10 single point with independent-particle optics (24 atoms, 64 k-points, 288 bands, k·p interpolation between the k-points, spin-polarised): 5.7 min on 16 vCPUs (Intel Xeon).", "r²SCAN+U+rVV10 single point with independent-particle optics (24 atoms, 64 k-points, 1 k-point for the optics, 106 empty bands, spin-polarised): 91 s on 16 vCPUs (AMD EPYC).", "Together these used 2.3 vCPU-hours."]}}